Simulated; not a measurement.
{"formula": "La3GaO6", "space_group": "Cmc2_1", "property": "point defect", "of": {"defect": "Dy on La's site", "site": ["La", "8b", 0.1937, 0.3929, 0.0375]}, "method": {"name": "HSE06 supercell at one k-point, with the atoms held where r²SCAN left them after a search in PBEsol, and corrected for its size, with the 4f electrons of Dy held in the core, as many as Dy³⁺ has", "program": "VASP 6.6.1, with our DFT code for the band gap and the permittivities, and pydefect 0.10.1 for the correction", "known_error": "This sort of defect wasn't checked systematically, but donors' levels deeper than 0.1 eV were 0.3 eV from measured ones on average, and anion vacancies' 0.5 eV; any level at which the 4f shell of Dy gains or loses an electron is missing, and so is any charge that needs one; it binds localised holes less deeply than our study in r²SCAN, by up to 2 eV in the widest gaps."}, "notes": ["An electron that might trap itself beside it wasn't sought. This Dy has no valence electron left to give once the defect's charge is 0, so at +2 the further holes are on the host's atoms. Only the nearest neighbours are listed, so longer bonds may be left out.", "The remaining notes are on the crystal's structure and ground state.", "The gap in r²SCAN is typically 20 to 30% too narrow, by our tests."], "caution": "Some of these results are doubtful; see the notes after them.", "values": {"host_band_gap_eV": 5.48, "stable_charges": null, "transition_levels": [{"charges": "+2/0", "above_valence_band_eV": 0.88, "below_conduction_band_eV": 4.6}, {"charges": "0/-2", "above_valence_band_eV": null, "below_conduction_band_eV": null}]}, "structure": {"cell": {"a": 9.404, "b": 11.829, "c": 5.684}, "sites": [["La", "4a", 0, 0.1053, 0], ["La", "8b", 0.1937, 0.3929, 0.0375], ["Ga", "4a", 0, 0.3085, 0.5752], ["O", "4a", 0, 0.286, 0.2537], ["O", "4a", 0, 0.4547, 0.6992], ["O", "8b", 0.1516, 0.2402, 0.7365], ["O", "8b", 0.159, 0.0114, 0.2719]], "relaxed_in": "r²SCAN", "starting_structure": "a calculated one from the Materials Project"}, "ground_state": {"method": "r²SCAN", "program": "our DFT code", "energy_above_hull_meV_per_atom": 0, "magnetic_order": "none"}, "notes_on_the_results": {"notes": ["Charges from +2 to −2 were calculated, in a supercell of 60 atoms whose images lie 9.5 Å apart. There, at one mean-value k-point, away from Γ, VASP relaxed 18 defect structures with PBEsol, and then, with r²SCAN, the best at each charge that the defect held. A relaxation stops, often at its first step in the second functional, once it is predicted to gain under 4 meV more in the first or 8 meV in the second, and that gain is counted. One that runs out of steps may have up to 50 meV left. The size correction (after Kumagai and Oba) uses a static permittivity of 16.4 to 18.5 by axis. Of two sites it is on the one that is lowest at a charge of 0, by 0.03 eV in PBEsol. Its other charges were started only there, and on another site its levels may differ.", "VASP then ran HSE06 on five of the defect's structures and on the perfect cell, with the atoms held. Those are the states that were stable in r²SCAN or might become so, and the hybrid hasn't tested any other charge. The valence-band top is the perfect cell's highest level, moved by r²SCAN's step from its k-point to the true top, and the gap of 5.5 eV is HSE06's by our DFT code.", "The study in r²SCAN has these doubts. At a charge of −2, but for the move of the conduction-band bottom to HSE06's, electrons are bound hardly more deeply than in the perfect crystal, if at all, and may lie on the host. So that charge isn't counted. By this method a hole also traps itself in the perfect crystal, by 0.64 eV, so no more than the rest of its depth binds it to the defect. Whether a charge more negative than 0 is stable isn't known, since that turns on an energy that this method can't give. The hybrid ran only on its structures, so a level beside a charge of −2 isn't settled here either.", "As the Fermi level rises through the gap, the defect's charge seems to go from +2 to 0, then −2. (+2/0) lies 0.88 eV above the valence-band top and 4.60 eV below the conduction-band bottom. It takes more than one electron at once (negative U), and there the charge +1 lies 0.35 eV higher. (0/−2) isn't settled, and came out 4.77 eV above the valence-band top and 0.71 eV below the conduction-band bottom. It takes more than one electron at once (negative U), and there the charge −1 lies 0.55 eV higher.", "Counting from the valence-band top, the study from r²SCAN's energies, in the same gap, has (+2/+1) at 0.71 eV; (+1/0) at 0.80 eV; (0/−2) at 4.69 eV. That study's energy at a charge of +1 isn't plain r²SCAN's, whose self-interaction tends to spread a carrier. The trapped hole's energy is taken from its orbital, as calculated in the same structure without that carrier. Not all of that study's levels are settled.", "At a charge of 0, it has 7 O at 2.22 to 2.74 Å, where La had 7 O at 2.34 to 2.75 Å. At a charge of −2, it has 7 O at 2.25 to 2.85 Å, where La had 7 O at 2.34 to 2.75 Å, and one O atom has moved 0.7 Å off its site. At a charge of +2, it has 7 O at 2.23 to 2.79 Å, where La had 7 O at 2.34 to 2.75 Å, and lies 0.3 Å off the site, and one O atom has moved 0.8 Å off its site, and two O have formed a bond of 1.52 Å.", "At a charge of +2, HSE06 leaves a force of 0.8 eV/Å, net of any in the perfect cell, on an atom, so that state might gain up to some tenths of an eV by relaxing. With self-interaction taken out, the study in r²SCAN traps a hole 0.80 eV from the valence-band top, at a charge of +1. Methods can differ by half an eV or more on such a carrier, even on one structure.", "The 4f electrons of Dy are held in the core, so any band edge, level or trapping that they would bring is left out. Much of the conduction-band bottom lies on La, whose 4f levels r²SCAN misplaces, so the defect's levels are less sure than usual.", "In the study in r²SCAN, the last hole at a charge of +2 is bound hardly more deeply, if at all, than one that traps itself in the perfect crystal, which gains 0.64 eV with its self-interaction avoided. So it may belong or pass to the host, and that charge may not be stable. HSE06 often makes so wide a gap too narrow, by a few tenths of an eV or, in the widest, by over 2 eV, so levels may lie further from one edge or both than is given, and one just inside the true gap may be missed."]}, "run_times": {"this_property": ["Our DFT code, r²SCAN single point (20 atoms, 32 k-points): 17 s on 4 vCPUs (AMD EPYC).", "Our DFT code, HSE06 single point with band energies (20 atoms, 16 k-points, bands at 1 k-point): 1.8 min on 16 vCPUs (AMD EPYC).", "Our DFT code, r²SCAN single point with band energies (20 atoms, 54 k-points, bands at 4 k-points): 24 s on 4 vCPUs (AMD EPYC).", "Our DFT code, r²SCAN DFPT Γ-point phonons, permittivity and Born charges with their ground state (20 atoms, 32 k-points, further k-points of its own for the field's response): 55 s on 16 vCPUs (AMD EPYC).", "pydefect, finite-size charge corrections, 28 runs: 2 to 4 s each on 4 vCPUs, summing to 69 s.", "Its runs, timed or not, include those on the perfect crystal, and the semilocal search for the defect's structures."]}}